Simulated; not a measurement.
{"formula": "Ca5ZnPb3", "space_group": "P6_3/mcm", "property": "band gap", "method": {"name": "HSE06, without phonons or spin–orbit coupling", "program": "dft", "known_error": "In our tests HSE06 closed several narrow gaps, of up to 0.3 eV, and an optical one of 0.75 eV. A zero can also be false where the real crystal has a lower symmetry."}, "structure": {"cell": {"a": 9.488, "c": 6.855}, "sites": [["Ca", "4d", "1/3", "2/3", 0], ["Ca", "6g", 0.2716, 0, 0.25], ["Zn", "2b", 0, 0, 0], ["Pb", "6g", 0.6153, 0, 0.25]], "relaxed_in": "r²SCAN", "starting_structure": "a calculated one from the Materials Cloud three-dimensional crystals database, as copied in the data set Massive Atomic Diversity"}, "values": {"band_gap_eV": 0.0, "band_gap_with_spin_orbit_eV": null}, "ground_state": {"method": "r²SCAN", "program": "dft", "energy_above_hull_meV_per_atom": 53, "band_gap_eV": 0.0, "band_gap_with_spin_orbit_eV": 0.0, "magnetic_order": "none"}, "notes_on_the_results": {"notes": ["HSE06 with spin–orbit coupling wasn't run, since so plain a metal would have no gap with it either."]}, "run_times": {"this_property": ["HSE06 single point with band energies (18 atoms, 36 k-points, bands at 7 k-points): 46 s on 32 vCPUs (AMD EPYC)."]}}